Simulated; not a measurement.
{"formula": "Ni5Ir", "space_group": "C2/m", "property": "Bader charges", "method": {"name": "r²SCAN, with Bader's analysis of the density", "program": "our DFT code", "known_error": "In our tests on over 100 crystals, our DFT code's and VASP's mean charges of an element differed by 0.01 e in the median, and by about 0.3 e at most, in perchlorates, where our DFT code's match a calculation with all the electrons."}, "notes": ["A Bader charge is not an oxidation state: in a salt it's usually smaller, and in an alloy it also counts how the atoms share the space.", "Our own script averages the atoms' charges, and gives any maximum of the density on a bond between two like atoms of a non-metal or metalloid to those atoms.", "Electrons between the atoms, as in an electride, count as an atom's unless the density has a maximum there.", "The values leave out spin–orbit coupling.", "The remaining notes are on the crystal's structure and ground state.", "The magnetic orders were compared without spin–orbit coupling, which is strong on Ir, and can change which is lowest.", "r²SCAN can give a metal moments that are too large, or that the real one lacks, and can choose the wrong order."], "values": {"mean_charges_e": {"Ni": 0.11, "Ir": -0.54}, "mean_basin_volumes_Å3": {"Ni": 10.4, "Ir": 16.0}}, "structure": {"cell": {"a": 7.957, "b": 3.57, "c": 5.031, "beta": 108.52}, "sites": [["Ni", "2a", 0, 0, 0], ["Ni", "4i", 0.3329, 0, 0.1612], ["Ni", "4i", 0.3339, 0, 0.6713], ["Ir", "2c", 0, 0, 0.5]], "relaxed_in": "r²SCAN", "starting_structure": "a calculated one from the Alexandria database"}, "ground_state": {"method": "r²SCAN", "program": "our DFT code", "energy_above_hull_meV_per_atom": 15, "magnetic_order": "ferromagnetic"}, "run_times": {"this_property": ["Our DFT code, r²SCAN single point with Bader charges (6 atoms, 1,470 k-points, spin-polarised): 52 s on 16 vCPUs (AMD EPYC)."]}}